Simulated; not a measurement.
{"step": "HfCpCl3* → Hf(cyclo[CCHCHCHCH])Cl3* + H*", "abbreviations": {"Cp": "cyclopentadienyl, C5H5"}, "face": "HfN(100)", "about": "Part of a network of reactions for the thermal atomic layer deposition of HfN on itself. The slab was cut from the crystal at rev-vdW-DF2's lattice (a = 4.529 Å), and is 6.9 Å thick, with its lowest 50% of atoms held and Hf and N outermost. In rev-vdW-DF2 it had the lowest surface energy of 6 endings with the film's own formula, of 6 low-index faces that aren't polar, each in its smallest cell. In rev-vdW-DF2's tests of this slab with Cl, CO and an adatom, a finer k-mesh than the energies' moved an energy of adsorption by up to 0.02 eV (1.1%), a wider cell (where the site was the same) by 0.01 eV (0.6%), and more held layers by 0.07 eV (3.0%), where the percentages are of those energies' mean size. Its low work function can bring the program's warning of density in the vacuum, but 7.5 Å more vacuum moved the energies of NH₃, NH₂ and Br by at most 0.001 eV (0.1% of their binding). Vibrations are taken on a rigid slab, so by the reduced mass the stretch of a bond to one of its N, other than H's, can be a quarter or more too low.", "method": "Plane-wave PAW DFT in our DFT code. rev-vdW-DF2 made the structures and vibrations, from starts that learned potentials proposed, and r²SCAN+rVV10, optB88-vdW and RPBE are single points on those structures. optB88-vdW is close kin to rev-vdW-DF2, so their agreement shows little, and RPBE has no dispersion, so it binds large fragments too weakly. A star marks what is adsorbed. Each fragment is alone in its cell on a clean face, where a film that grows is crowded and rough. Energies are electronic, with no zero-point energy unless they say so. The slab is Hf40N40, with its lowest 40 atoms held, in a cell of 1.03 nm² by 27.5 Å, with a dipole correction. Its k-mesh is 2×2 shifted for structures and 3×3 for energies, which are extrapolated from a Gaussian smearing of 0.2 eV. Each energy had a search for lower electronic states. rev-vdW-DF2's also tested for a magnet, and the other methods have spin only where it found one. Wavenumbers are with the slab held still, so by the reduced mass the stretch of a bond to one of its atoms is too low, by up to about half where that atom is much the lighter. Reactants and products are each at their lowest found, and apart, from runs that aren't among those timed here. For a metal complex that any cycle doses, a whole silane, H2, O2, O3 and N2O, that is only among the forms in which it lands from the gas. Free molecules and solids were relaxed in rev-vdW-DF2 too, in cells and meshes of their own, and each method has one cutoff for them and the slab. Atoms count as bonded within 1.22 times the sum of their covalent radii plus 0.1 Å, and hollows of different stacking aren't told apart.", "search": "The learned potential PET-MAD began 18 scans and 40 guesses with the bonds half made, and refined the lowest, which it also tried at 24 other places. Another learned potential climbed from 32 copies of the lowest tops. DFT tried 2 of the lowest paths, and a lower one may exist. Moves between sites and conformers are taken to be faster than the step. One calculator jumped between all these structures, which is the likely cause of any warning on its trajectory's energy.", "known_errors": ["Against 15 barriers of small molecules on Ru, Rh, Ir and NiAl, derived from measurements (three are those of functionals that match molecular beams, one of them RPBE), the mean absolute error was 0.41 eV (46% of the mean size) in rev-vdW-DF2, 0.50 (55%) in r²SCAN+rVV10, 0.35 (39%) in optB88-vdW and 0.16 (18%) in RPBE. On average rev-vdW-DF2 put the 7 from the gas 0.56 eV (77%) too low, the 5 splittings on the surface 0.29 eV (31%) too low and the 3 recombinations 0.28 eV (22%) too high. In rev-vdW-DF2, 29 differences between them of over 0.2 eV (0.87 on average) were 58% off, and 86% had the right sign. So rev-vdW-DF2 missed our pass mark (0.2 eV and 25%, with differences under 50% off and 85% right in sign). RPBE met it. Trends between faces are barely tested. No measured case had a halogen, a precursor or a large ligand, or was on Mo or a silicide.", "In all 26 whole reactions that were checked against tabulated enthalpies (of metal halides, carbonyls and RuO₄), all four methods put the way from the gaseous precursor to the film too far uphill, by a mean 1.6 to 1.9 eV a molecule (47% to 57% of the mean size). Their spread doesn't show this error, and how it's shared among the steps is unknown.", "A random 162 steps were searched again on PET-MAD alone, about three times as hard and from another seed. In rev-vdW-DF2 its top was over 0.1 eV lower (about 14% of a typical barrier) in 24, and that much higher in 11. Only 10 of the lower ones were converged saddles that lead to the products, and those were at most 0.5 eV lower.", "As a test of the program alone, VASP made r²SCAN+rVV10 single points on the same structures for 1099 steps of smaller fragments without spin. Its barriers differed from our DFT code's by a mean 0.004 eV (0.6% of their mean size), and by at most 0.03."], "outcome": "The top is a saddle that was converged on DFT's forces, with a negative curvature along its mode. DFT relaxations from its two sides gave the structures before and after it. Those could stop at 0.05 eV/Å, so either may be a shelf and no true minimum.", "top_above_the_reactants_eV": {"rev-vdW-DF2": 1.0, "r²SCAN+rVV10": 0.97, "optB88-vdW": 1.0, "RPBE": 1.08, "range": "0.11 eV, 11% of their mean size (0.03 eV without RPBE)"}, "top_above_the_free_molecule_eV": {"rev-vdW-DF2": -2.48, "r²SCAN+rVV10": -3.09, "optB88-vdW": -2.67, "RPBE": -0.35, "range": "2.74 eV, 128% of their mean size (0.61 eV without RPBE)", "signs": "agree"}, "reaction_energy_eV": {"rev-vdW-DF2": -0.67, "r²SCAN+rVV10": -0.95, "optB88-vdW": -0.85, "RPBE": -0.53, "range": "0.42 eV, 56% of their mean size (0.28 eV without RPBE)", "signs": "agree"}, "rates": {"about": "By transition-state theory, at kT/h over the highest in free energy of the top and the two sides, with no tunnelling, diffusion or count of equivalent paths. Where two fragments meet, a constant is per site, and is to be multiplied by both coverages. The adsorbate's atoms vibrate harmonically on a rigid slab, with imaginary modes and those under 50 cm⁻¹ raised to that, which understates the entropy of what is loosely bound.", "°C": [200, 300, 400], "forward": {"rev-vdW-DF2_zero_point_change_to_the_top_eV": -0.17, "rev-vdW-DF2_prefactor_over_the_top_at_300_°C_per_s": "2.1e+12", "log10_rate_constant_per_s": {"rev-vdW-DF2": [3.4, 5.0, 6.2], "r²SCAN+rVV10": [3.7, 5.2, 6.3], "optB88-vdW": [3.4, 5.0, 6.1], "RPBE": [2.5, 4.2, 5.5], "range": [1.2, 1.0, 0.8], "range_without_RPBE": [0.3, 0.2, 0.2]}}, "backward": {"rev-vdW-DF2_zero_point_change_to_the_top_eV": 0.04, "rev-vdW-DF2_prefactor_over_the_top_at_300_°C_per_s": "2.3e+12", "log10_rate_constant_per_s": {"rev-vdW-DF2": [-5.8, -2.6, -0.4], "r²SCAN+rVV10": [-8.5, -4.9, -2.4], "optB88-vdW": [-7.7, -4.2, -1.8], "RPBE": [-5.2, -2.2, 0.0], "range": [3.3, 2.7, 2.4], "range_without_RPBE": [2.7, 2.3, 2.0]}}, "from_the_gas": {"about": "Of an ideal gas that is trapped at every collision, and then either leaves or takes this step, on 15 sites a nm².", "collisions_per_site_and_s_at_10_Pa": [4300.0, 3900.0, 3600.0], "log10_chance_per_collision": {"rev-vdW-DF2": [0.0, 0.0, 0.0], "r²SCAN+rVV10": [0.0, 0.0, 0.0], "optB88-vdW": [0.0, 0.0, 0.0], "RPBE": [-2.0, -2.8, -3.3], "range": [2.0, 2.8, 3.3], "range_without_RPBE": [0.0, 0.0, 0.0]}}}, "in_rev-vdW-DF2": {"apart": {"HfCpCl3*": "Hf to 4 Hf and 1 N; C to 1 Hf; Cl to 1 Hf (×3)", "Hf(cyclo[CCHCHCHCH])Cl3*": "Hf to 4 Hf and 1 N; C to 1 Hf; Cl to 1 Hf (×3)", "H*": "H to 1 Hf"}, "along_the_path": {"before": {"eV_against_the_top_on_the_structures_mesh": -0.95, "parting_C4–H5_Å": 1.1, "bonded": "Hf to 4 Hf and 1 N; C to 1 Hf; Cl to 1 Hf (×3)"}, "top": {"eV_against_the_top_on_the_structures_mesh": 0.0, "parting_C4–H5_Å": 1.57, "bonded": "Hf to 4 Hf and 1 N; C to 1 Hf; H to 2 Hf; Cl to 1 Hf (×3)"}, "after": {"eV_against_the_top_on_the_structures_mesh": -1.19, "parting_C4–H5_Å": 3.39, "bonded": "Hf to 4 Hf and 1 N; C to 1 Hf; H to 1 Hf; Cl to 1 Hf (×3)"}}, "at_the_top": {"bonds_to_the_slab_Å": {"Hf1–N(s)": [2.25], "Hf1–Hf(s)": [3.15, 3.3, 3.32, 3.45], "C4–Hf(s)": [2.35], "H5–Hf(s)": [2.03, 2.31], "Cl12–Hf(s)": [2.55], "Cl13–Hf(s)": [2.56], "Cl14–Hf(s)": [2.59]}, "own_bonds_Å": {"Hf1–C2": 2.42, "Hf1–C4": 2.31, "C2–C4": 1.45, "Hf1–C6": 2.45, "C4–C6": 1.43, "Hf1–C8": 2.61, "C6–C8": 1.42, "Hf1–C10": 2.6, "C2–C10": 1.43, "C8–C10": 1.41, "Hf1–Cl12": 2.6, "Hf1–Cl13": 2.61, "Hf1–Cl14": 2.62}, "bader_charge_e": -1.36, "bader_charges_e": {"Hf1": 1.91, "C2": -0.18, "C4": -0.52, "C6": -0.14, "C8": -0.14, "C10": -0.13, "Cl12": -0.7, "Cl13": -0.7, "Cl14": -0.71}, "work_function_eV": {"clean": 2.87, "with_it": 3.52}, "d_band_centre_of_the_bonded_atoms_when_clean_eV": 1.45, "largest_move_of_a_slab_atom_Å": 0.29, "wavenumbers_cm-1": "1065i 55 64 72 127 129 144 154 177 185 196 208 214 228 235 239 250 296 382 584 647 781 798 822 837 858 883 930 1006 1022 1049 1102 1117 1185 1278 1329 1384 1415 3119 3128 3137 3144", "structure_Å": "Hf1 0.00 0.00 2.35; C2 -2.31 -0.04 3.09; H3 -2.90 -0.84 2.63; C4 -1.97 1.21 2.45; H5 -2.52 2.37 1.55; C6 -1.15 1.89 3.41; H7 -0.73 2.88 3.26; C8 -0.94 1.07 4.54; H9 -0.33 1.32 5.41; C10 -1.66 -0.13 4.35; H11 -1.71 -0.97 5.04; Cl12 1.64 2.01 2.49; Cl13 -0.64 -2.52 2.50; Cl14 2.34 -1.17 2.57; Hf(s) -0.86 -2.13 -0.01; Hf(s) 1.21 1.98 -0.02; Hf(s) -1.91 1.08 0.10; Hf(s) 2.25 -1.13 -0.02; N(s) 0.17 -0.08 0.11; Hf(s) -2.86 3.97 -0.08"}}, "run_times": ["a search for a fragment's poses with the learned potential PET-MAD (94 atoms): 861 s on 16 vCPUs (AMD EPYC).", "a search for a step's saddles with the learned potential PET-MAD (94 atoms): 1,205 s on 16 vCPUs (Intel Xeon).", "rev-vdW-DF2 search for a saddle and its ends in our DFT code, with the learned potential PET-MAD choosing the steps (94 atoms): 2,646 s on 16 vCPUs (Intel Xeon).", "rev-vdW-DF2 relaxation of a slab in our DFT code (80 atoms): 41 s on 16 vCPUs (AMD EPYC).", "rev-vdW-DF2 single point on a slab in our DFT code, with a search for lower electronic states, 3 runs (80 to 94 atoms): 36 to 578 s each on 16 vCPUs (AMD EPYC).", "r²SCAN+rVV10 single point on a slab in our DFT code, with a search for lower electronic states, 2 runs (80 to 94 atoms): 264 to 328 s each on 16 vCPUs (AMD EPYC, Intel Xeon).", "optB88-vdW single point on a slab in our DFT code, with a search for lower electronic states, 2 runs (80 to 94 atoms): 99 to 182 s each on 16 vCPUs (Intel Xeon).", "RPBE single point on a slab in our DFT code, with a search for lower electronic states, 2 runs (80 to 94 atoms): 116 to 144 s each on 16 vCPUs (Intel Xeon).", "searches for saddles and their ends with a learned potential, and not DFT (94 atoms): 19 s on one shared H100.", "rev-vdW-DF2 force constants of an adsorbate by finite differences in our DFT code, 3 runs (94 atoms): 623 to 830 s each on 16 vCPUs (AMD EPYC, Intel Xeon)."]}